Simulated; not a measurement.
{"material": "amorphous As₁₅Ge₁₀Se₆₉S₆", "family": "selector and phase-change alloys", "design": {"base": "Se", "second": "As", "second_percent": 15, "third": "Ge", "third_percent": 10, "fourth": "S", "fourth_percent": 6}, "nominal_atomic_percent": {"As": 15.0, "Ge": 10.0, "S": 6.0, "Se": 69.0}, "method": "One cell of this glass, which learned potentials quenched from the melt and DFT then relaxed. One cell's values scatter about the glass's. The melts were cooled under a load, which was chosen to bring six trial glasses near their measured densities. So fast a quench leaves more disorder than a real glass has, and the composition may really crystallise or unmix. VASP then calculated the cells in r²SCAN+rVV10 at one k-point, without spin. A cell counts as relaxed if no force is over 0.15 eV/Å. A learned potential proposes how the ions follow a strain or a field, and directions in which it slides are pinned. That can leave one cell's modulus a fifth too high. The moduli are Voigt's averages, an upper bound. Neighbours are counted within 0.4 Å of the sum of their covalent radii but not across four-membered rings, and their means are over the atoms. The mean bond length averages each kind of bond's median. The formation energy is from the elements' crystals and molecules, whose runs had their own cutoff and k-meshes, with no correction. The electrons' responses are plain r²SCAN's. The spectrum is of independent electrons on a finer mesh, with the empty bands raised by HSE06's shift. Tauc's line is fitted where α is 100,000 to 400,000 per cm. The index is at 1550 nm, from that spectrum alone. The index leaves out the defects' absorption, below the Tauc gap or under 0.25 eV in r²SCAN. A nearly gapless cell's index can be a fifth from the others'.", "check_against_measurements": {"summary": "Against measurements on chalcogenide films and glasses, this method's mean error, and its root-mean-square error in a change, were: density 3% low and 4% (32 cases, and 1 with no value); Young's modulus 14% low and 20% (32 cases); index 7% high and 11% (18 cases); dielectric constant κ 4% high and 24% (8 cases, and 2 with no value); Tauc gap 22% low and 29% (27 cases). Over amorphous materials of all sorts, they were 1% high and 2% for 50 bond lengths, and 1% high and 13% for 53 coordination numbers. Between like materials the Tauc gap did no better than predicting no change. There were too few cases to judge dielectric constant κ. No formation energy or thermal conductivity was compared.", "properties": {"density": {"bar": "met", "least_change_taken_as_resolved": "10%"}, "Young's modulus": {"bar": "missed, with an error in a change of 20%, against a bar of 13% and 44% for predicting no change", "least_change_taken_as_resolved": "22%"}, "refractive index": {"bar": "missed, with an error in a change of 11%, against a bar of 3.5% and 22% for predicting no change", "least_change_taken_as_resolved": "13%"}, "mean bond length": {"bar": "missed, with an error in a change of 2.7% among films, against a bar of 2% and 22% for predicting no change", "least_change_taken_as_resolved": "4%"}, "mean coordination number": {"bar": "missed, with an error in a change of 13% (15% among films), against a bar of 10% and 69% for predicting no change", "least_change_taken_as_resolved": "17%"}}, "failed": {"Tauc gap, between like materials": "an error in a change of 29%, against a bar of 9% and 24% for predicting no change"}}, "atoms_in_the_cell": {"As": 14, "Ge": 10, "S": 6, "Se": 67}, "density_g_per_cm3": 4.165, "mean_coordination": 2.351, "mean_bond_length_angstrom": 2.377, "formation_energy_ev_per_atom": -0.057, "static_dielectric_constant": 8.263, "refractive_index": 2.569, "tauc_gap_ev": 1.729, "electronic_dielectric_constant": 6.57, "hse06_gap_between_levels_at_gamma_ev": 1.919, "failures": ["It gave no elastic constants. They came out unstable, which this method's noise can cause."], "structure_from_the_learned_potential": {"cubic_cell_side_angstrom": 14.297, "positions_angstrom": {"As": [[9.793, 13.406, 6.364], [3.611, 14.275, 0.114], [5.034, 2.853, 7.849], [12.225, 8.437, 6.815], [5.334, 4.782, 4.928], [3.956, 13.678, 7.831], [1.895, 12.33, 2.716], [7.036, 14.031, 0.133], [10.453, 7.18, 3.032], [4.595, 9.169, 6.97], [8.82, 9.887, 9.123], [0.412, 13.066, 8.478], [9.889, 2.789, 7.163], [0.014, 10.251, 4.789]], "Ge": [[8.945, 7.832, 14.272], [3.949, 6.734, 13.343], [3.222, 6.57, 2.667], [10.167, 6.392, 8.927], [2.578, 6.388, 6.222], [0.487, 9.287, 11.429], [7.321, 10.675, 5.605], [10.668, 4.658, 0.22], [0.938, 5.042, 0.308], [4.822, 2.317, 10.882]], "S": [[1.521, 5.128, 2.468], [10.625, 3.627, 5.178], [5.283, 9.999, 3.228], [3.155, 4.381, 5.419], [5.266, 5.761, 2.894], [8.508, 6.941, 1.966]], "Se": [[7.948, 5.521, 9.045], [10.547, 6.746, 6.592], [11.72, 5.234, 2.248], [8.633, 3.418, 0.686], [14.039, 2.946, 0.354], [13.877, 6.913, 14.023], [8.829, 10.272, 3.802], [10.314, 8.335, 10.267], [13.315, 8.05, 4.665], [10.761, 10.201, 6.025], [2.778, 4.685, 13.133], [6.225, 6.093, 13.069], [12.902, 3.575, 8.674], [0.557, 10.347, 2.421], [12.306, 11.643, 4.856], [12.905, 10.478, 12.191], [3.982, 7.072, 8.015], [8.39, 1.087, 6.418], [2.459, 9.997, 12.567], [5.842, 2.493, 4.184], [12.24, 3.367, 13.217], [4.33, 4.288, 9.669], [0.874, 0.838, 5.079], [5.148, 10.542, 8.889], [7.105, 10.441, 2.078], [5.724, 2.978, 13.025], [8.083, 4.414, 6.99], [13.09, 0.128, 7.239], [5.16, 2.472, 1.97], [0.938, 9.539, 9.072], [6.324, 1.376, 9.32], [3.355, 8.104, 0.898], [12.322, 13.746, 0.521], [8.717, 13.255, 1.685], [10.241, 6.361, 12.95], [11.597, 8.984, 1.832], [14.204, 7.005, 11.696], [3.018, 1.53, 7.516], [2.076, 12.527, 6.797], [7.827, 12.297, 7.287], [12.102, 13.993, 12.416], [7.984, 13.018, 10.924], [0.315, 6.06, 6.842], [14.258, 13.57, 3.53], [9.742, 11.507, 10.7], [1.694, 12.841, 0.38], [6.695, 9.389, 10.238], [10.403, 0.557, 1.158], [10.025, 9.899, 0.328], [2.736, 8.022, 4.505], [6.932, 8.378, 13.211], [6.728, 12.289, 12.772], [11.752, 2.013, 4.239], [11.123, 13.634, 8.388], [5.321, 11.628, 4.732], [13.507, 10.952, 8.387], [8.106, 2.697, 12.804], [0.718, 4.536, 8.663], [2.983, 1.55, 1.842], [2.793, 1.022, 11.042], [13.823, 12.65, 11.781], [6.824, 8.503, 6.42], [3.719, 8.322, 11.543], [3.504, 13.259, 10.255], [11.567, 4.831, 10.134], [14.027, 2.74, 4.314], [5.23, 12.903, 1.255]]}}, "structure_relaxed_by_dft": {"cubic_cell_side_angstrom": 14.251, "positions_angstrom": {"As": [[9.667, 13.325, 6.304], [3.776, 0.056, 0.248], [5.13, 2.818, 7.72], [12.199, 8.457, 6.78], [5.353, 4.784, 4.788], [3.966, 13.62, 7.883], [1.982, 12.146, 2.66], [7.33, 13.844, 0.252], [10.373, 7.157, 3.034], [4.445, 9.158, 6.996], [8.857, 9.921, 9.053], [0.347, 13.074, 8.462], [9.842, 2.73, 7.059], [14.233, 10.212, 4.66]], "Ge": [[8.85, 7.738, 14.2], [3.835, 6.671, 13.323], [3.092, 6.644, 2.636], [10.232, 6.425, 8.955], [2.497, 6.373, 6.136], [0.622, 9.379, 11.445], [7.173, 10.597, 5.601], [10.659, 4.643, 0.217], [0.842, 5.019, 0.325], [5.085, 2.257, 10.798]], "S": [[1.443, 5.148, 2.495], [10.7, 3.675, 5.152], [5.148, 9.995, 3.152], [3.178, 4.388, 5.329], [5.215, 6.031, 2.903], [8.441, 6.881, 1.974]], "Se": [[8.074, 5.407, 9.122], [10.498, 6.771, 6.612], [11.746, 5.28, 2.205], [8.647, 3.424, 0.685], [13.922, 2.906, 0.425], [13.721, 6.864, 13.92], [8.686, 10.096, 3.835], [10.333, 8.395, 10.272], [13.197, 8.02, 4.586], [10.717, 10.23, 6.03], [2.681, 4.608, 13.129], [6.086, 5.926, 13.202], [12.856, 3.504, 8.679], [0.515, 10.273, 2.281], [12.255, 11.618, 4.809], [12.992, 10.518, 12.269], [3.809, 7.03, 7.995], [8.376, 1.133, 6.053], [2.729, 10.011, 12.41], [5.73, 2.623, 3.693], [12.184, 3.319, 13.172], [4.653, 4.273, 9.618], [0.93, 0.744, 5.069], [5.084, 10.478, 8.941], [7.017, 10.351, 2.062], [6.055, 2.349, 12.967], [8.11, 4.456, 6.991], [12.965, 0.136, 7.158], [4.442, 3.037, 1.779], [0.937, 9.555, 9.051], [6.412, 1.262, 9.102], [3.176, 8.143, 0.823], [12.375, 13.817, 0.576], [8.894, 13.001, 1.901], [10.168, 6.312, 12.867], [11.434, 9.035, 1.871], [0.022, 7.089, 11.642], [3.05, 1.525, 7.556], [2.078, 12.448, 6.871], [7.706, 12.245, 7.274], [11.847, 13.923, 12.465], [7.658, 12.823, 11.068], [0.234, 5.934, 6.696], [0.06, 13.442, 3.493], [9.6, 11.59, 10.724], [2.023, 12.635, 0.318], [6.737, 9.287, 10.096], [10.466, 0.488, 1.468], [9.871, 9.838, 0.292], [2.599, 8.075, 4.492], [6.809, 8.199, 13.129], [6.666, 12.009, 13.041], [11.796, 2.072, 4.154], [10.956, 13.74, 8.323], [5.187, 11.576, 4.715], [13.415, 10.934, 8.41], [8.413, 2.621, 12.709], [0.735, 4.386, 8.473], [2.674, 1.526, 1.829], [2.957, 1.138, 11.054], [13.663, 12.775, 11.72], [6.639, 8.428, 6.404], [3.757, 8.152, 11.43], [3.551, 13.271, 10.35], [11.741, 4.964, 10.156], [14.11, 2.668, 4.26], [5.47, 13.52, 1.752]]}}, "run_times": ["melt and quench on a learned NEP in LAMMPS, and an anneal on PET-MAD-S 1.6, 6 runs (97 to 103 atoms): 954 to 1,447 s each on 4 vCPUs (AMD EPYC).", "r²SCAN+rVV10 relaxation in VASP, 6 runs (97 to 103 atoms): 759 to 1,291 s each on 16 vCPUs (AMD EPYC, Intel Xeon).", "r²SCAN response to a field in VASP, 4 runs (97 to 103 atoms): 955 to 3,091 s each on 16 vCPUs (AMD EPYC, Intel Xeon).", "r²SCAN+rVV10 force constants in VASP, 4 runs (97 to 103 atoms): 442 to 814 s each on 16 vCPUs (AMD EPYC).", "r²SCAN+rVV10 elastic constants in VASP, with no result: 1,073 s on 16 vCPUs (AMD EPYC).", "HSE06 levels in VASP, 4 runs (97 to 103 atoms): 164 to 250 s each on 16 vCPUs (AMD EPYC).", "r²SCAN optical spectrum in VASP, 4 runs (97 to 103 atoms): 515 to 893 s each on 16 vCPUs (AMD EPYC, Intel Xeon).", "r²SCAN+rVV10 elastic constants in VASP, 5 runs (97 to 103 atoms): 968 to 1,374 s each on 16 vCPUs (AMD EPYC, Intel Xeon)."]}